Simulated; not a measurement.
{"formula": "Hf3TiPt2N", "space_group": "Immm", "property": "plasma frequency and Fermi velocity", "method": {"name": "r²SCAN", "program": "The DFT code and BoltzTraP2 26.3.1", "known_error": "In our tests on 28 metals, its plasma frequencies missed the measured ones by 13% in the median and were mostly too high, most of all in the magnets Fe and FeSn, at 1.7 and 2.6 times the measured."}, "notes": ["BoltzTraP2 interpolated the bands from 312 irreducible k-points. The sums over the Fermi surface are at 300 K, without spin–orbit coupling. The plasma frequency is Drude's, unscreened. All electrons are taken to have one mean free path λ, which isn't calculated. Correlations that make electrons heavier are left out."], "structure": {"cell": {"a": 4.099, "b": 4.298, "c": 13.586}, "sites": [["Hf", "2a", 0, 0, 0], ["Hf", "4j", 0.5, 0, 0.3235], ["Ti", "2c", 0.5, 0.5, 0], ["Pt", "4j", 0.5, 0, 0.1345], ["N", "2d", 0.5, 0, 0.5]], "relaxed_in": "r²SCAN", "starting_structure": "a calculated one from the Alexandria database"}, "values": {"plasma_frequency_eV": 2.8, "rms_fermi_velocity_1e5_m_per_s": 3.71, "resistivity_times_mean_free_path_1e-16_ohm_m2": 25.9, "lowest_plasma_frequency_eV": 1.49, "highest_plasma_frequency_eV": 3.69, "resistivity_times_mean_free_path_along_best_axis_1e-16_ohm_m2": 17.8, "resistivity_times_mean_free_path_along_worst_axis_1e-16_ohm_m2": 76.1}, "ground_state": {"method": "r²SCAN", "program": "dft", "energy_above_hull_meV_per_atom": 106, "magnetic_order": "none"}, "notes_on_the_results": {"notes": ["The plasma frequency is 3.69 eV along a, 2.79 along b and 1.49 along c, with a root mean square of 2.80. On their own k-mesh, these sums have 0.37 states per eV and atom at the Fermi level.", "The resistivity times λ is 17.8 × 10⁻¹⁶ Ω m² along a, 21.5 along b and 76.1 along c, with a harmonic mean of 25.9."]}, "run_times": {"this_property": ["r²SCAN single point with band energies (7 atoms, 392 k-points, bands at 112 k-points): 27 s on 4 vCPUs (Intel Xeon).", "r²SCAN single point with band energies, 2 runs (7 atoms, 392 k-points): 9 s (bands at 312 k-points) and 9 s (bands at 320 k-points) on 16 vCPUs (AMD EPYC).", "BoltzTraP2, band interpolation and Boltzmann transport, 2 runs (7 atoms, 6 bands): 4 s (112 irreducible k-points) and 5 s (312 irreducible k-points) on 4 vCPUs (AMD EPYC).", "Together these used 7.2 vCPU-minutes."]}}